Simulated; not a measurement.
{"formula": "ScZr2Ni4Ge4", "space_group": "Immm", "property": "relaxed structure and formation energy", "method": {"name": "r²SCAN", "program": "dft", "known_error": "On alloys and other crystals with few anions or none in our tests, it missed measured formation enthalpies by 0.05 eV per atom and volumes by 1.5% on average. Its competing phases and elements may have used any of our builds. Put on one zero, their energies agreed within 0.13 meV per atom in nine of ten, but about one magnetic run in fifty ended in another state."}, "notes": ["A learned potential took the relaxation's first steps, and DFT finished it. No distortion of lower symmetry was looked for, except any that an order of spins or orbitals brings, so the crystal may be unstable against one.", "The hull is built from a list of measured and predicted phases of these elements, in the same method. Most of those were relaxed by a learned potential and then loosely by DFT, which in a few left the potential's cell as it was.", "In our tests the cohesive energies of 22 transition metals missed by 0.4 eV per atom on average, and a compound carries its elements' errors in proportion.", "The states at the Fermi level are averaged over about 0.1 eV.", "A label such as Ge1 counts that element's sites, in the structure's order.", "Our list of phases has no other structure of this formula, so none was compared."], "values": {"formation_energy_eV_per_atom": -0.761, "energy_above_hull_meV_per_atom": 0, "cohesive_energy_eV_per_atom": 5.26, "band_gap_eV": 0.0, "states_at_fermi_level_per_eV_per_atom": 0.55, "unenhanced_sommerfeld_coefficient_mJ_per_K2_per_mol_of_atoms": 1.3, "density_g_per_cm3": 7.58, "volume_Å3_per_atom": 15.0, "magnetic_order": "none", "dimensions_of_bonding": 3, "is_polar": false, "nearest_neighbours_Å": {"Ni–Ge": 2.39, "Sc–Ge": 2.76, "Zr–Ni": 2.83}, "neighbours": {"Sc": "6 Ge (2 at 2.76 and 4 at 2.77 Å), 8 Ni at 3.29 Å and 4 Zr at 3.65 Å", "Zr": "6 Ni (2 at 2.83 and 4 at 2.84 Å), 6 Ge (2 at 2.84 and 4 at 2.87 Å), 1 Zr at 3.31 Å and 2 Sc at 3.65 Å [2 more Ge at 3.44 Å]", "Ni": "4 Ge (2 at 2.39, 1 at 2.40 and 1 at 2.41 Å), 3 Ni (1 at 2.60 and 2 at 2.78 Å) and 3 Zr (1 at 2.83 and 2 at 2.84 Å)", "Ge1": "2 Ni at 2.40 Å, 1 Ge at 2.59 Å, 2 Sc at 2.77 Å and 4 Zr at 2.87 Å", "Ge2": "6 Ni (4 at 2.39 and 2 at 2.41 Å), 1 Sc at 2.76 Å and 2 Zr at 2.84 Å"}, "shortest_distances_of_other_pairs_Å": {"Sc–Sc": 3.92}, "lowest_mixture_of_other_formulas": [{"formula": "Zr3Ni4Ge4", "space_group": "Immm", "share_of_atoms": 0.5, "formation_energy_eV_per_atom": -0.759, "structure_is_by_analogy": true}, {"formula": "Sc2ZrNi4Ge4", "space_group": "Immm", "share_of_atoms": 0.5, "formation_energy_eV_per_atom": -0.761, "structure_is_from": "OQMD"}], "energy_above_that_mixture_meV_per_atom": -1}, "structure": {"cell": {"a": 3.918, "b": 6.509, "c": 12.937}, "sites": [["Sc", "2a", 0, 0, 0], ["Zr", "4j", 0.5, 0, 0.372], ["Ni", "8l", 0, 0.3001, 0.3219], ["Ge", "4h", 0, 0.1993, 0.5], ["Ge", "4i", 0, 0, 0.2131]], "relaxed_in": "r²SCAN", "before_relaxation": {"source": "a calculated one from the Open Quantum Materials Database", "space_group": "Immm", "cell": {"a": 3.944, "b": 6.551, "c": 13.041}, "sites": [["Sc", "2a", 0, 0, 0], ["Zr", "4j", 0.5, 0, 0.3726], ["Ni", "8l", 0, 0.301, 0.3233], ["Ge", "4h", 0, 0.1995, 0.5], ["Ge", "4i", 0, 0, 0.2137]]}}, "notes_on_the_results": {"notes": ["The formation energy is relative to hcp Sc (ferromagnetic in r²SCAN, unlike the real metal; the moments lower that metal by about 40 meV per Sc atom), ω-Zr (lower in r²SCAN than its usual form), ferromagnetic fcc Ni and diamond Ge.", "The relaxed crystal is itself among the listed phases, one from OQMD.", "No lower state came from starting with parallel or opposed spins."]}, "run_times": {"relaxation_and_ground_state": ["The learned potential PET-OMat, first guess at the structure, which DFT may not use (11 atoms): 8 s on 4 vCPUs (Intel Xeon).", "r²SCAN single point, 9 runs (11 atoms): from 12 s (192 k-points, light settings) to 34 s (192 k-points, spin-polarised, light settings) on 4 vCPUs (AMD EPYC), summing to 3.4 min.", "r²SCAN single point, 3 runs (spin-polarised, light settings): from 10 s (11 atoms, 192 k-points) to 29 s (22 atoms, 120 k-points) on 16 vCPUs (AMD EPYC), summing to 67 s.", "r²SCAN relaxation (11 atoms, 240 k-points, 5 steps): 12 s on 16 vCPUs (AMD EPYC).", "r²SCAN single point with band energies (11 atoms, 288 k-points, bands at 210 k-points): 15 s on 16 vCPUs (AMD EPYC).", "Together these used 39 vCPU-minutes."]}}